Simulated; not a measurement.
{"step": "(Cp)* → cyclo[CCHCHCHCH]* + H*", "covered_by": "Si*, 18 in the cell, or 15.4 a nm²", "abbreviations": {"Cp": "cyclopentadienyl, C5H5"}, "face": "CoSi(100)", "about": "Part of a network of reactions for the thermal atomic layer deposition of CoSi on itself. The slab was cut from the crystal at rev-vdW-DF2's lattice (a = 4.419 Å), and is 7.5 Å thick, with its lowest 50% of atoms held and Co and Si outermost. In rev-vdW-DF2 it had the lowest surface energy, by only 1 to 3%, of 29 endings of 6 low-index faces that aren't polar, each in its smallest cell, at chemical potentials midway between those of the film's equilibria with its two neighbouring solids. In rev-vdW-DF2's tests of this slab with Cl, CO and an adatom, a finer k-mesh than the energies' moved an energy of adsorption by up to 0.008 eV (0.5%), a wider cell (where the site was the same) by 0.005 eV (0.3%), and more held layers by 0.01 eV (0.7%), where the percentages are of those energies' mean size. The clean slab has no moment in rev-vdW-DF2, but r²SCAN+rVV10 has a magnetic state that is 20 meV an atom lower, which isn't used.", "method": "Plane-wave PAW DFT in our DFT code. rev-vdW-DF2 made the structures and vibrations, from starts that learned potentials proposed, and r²SCAN+rVV10, optB88-vdW and RPBE are single points on those structures. optB88-vdW is close kin to rev-vdW-DF2, so their agreement shows little. RPBE has no dispersion, so it binds large fragments too weakly, to the slab and to each other. A star marks what is adsorbed. Energies are electronic, with no zero-point energy unless they say so. PET-MAD ran with D3 dispersion. The slab is Co48Si48, with its lowest 48 atoms held, in a cell of 1.17 nm² by 27.5 Å, with a dipole correction. Its k-mesh is 2×2 shifted for structures and 3×3 for energies, which are extrapolated from a Gaussian smearing of 0.2 eV. Each energy had a search for lower electronic states. rev-vdW-DF2's also tested for a magnet, and the other methods have spin only where it found one. In a bond or a structure the slab's atoms are marked (s) and the layer's (l), and z is from the slab's highest atom under the layer alone. Atoms count as bonded within 1.22 times the sum of their covalent radii plus 0.1 Å, and hollows of different stacking aren't told apart. Wavenumbers are with the slab held still, so by the reduced mass the stretch of a bond to one of its atoms is too low, by up to about half where that atom is much the lighter. The layer is held still too, so the stretch of a heavy atom's bond to one of its light atoms can be several times too low. The layer serves as the surface. Its atoms stay near their places in the lowest arrangement found in which all touch the slab, and none of the slab's moves by over about 1.8 Å. Each energy is taken against that layer alone. Whatever the equation names is added to the whole layer. Whether such a layer would form, or last at a process's temperature, isn't tested here. Each reactant and product is at its lowest found, in a cell of its own with the whole layer.", "the_layer_alone_in_rev-vdW-DF2": {"copies_by_their_bonds": {"Si to 1 Co and 1 Si": 10, "Si to 1 Co and 2 Si": 2, "Si to 2 Co and 2 Si": 2, "Si to 2 Co and 3 Si": 2, "Si to 2 Co and 1 Si": 1, "Si to 1 Co": 1}, "contacts_of_bonding_length_between_copies": {"Si–Si": 27}}, "search": "The learned potential PET-MAD began 18 scans and 40 guesses with the bonds half made, and refined the lowest. DFT tried 3 of its lowest paths, and a lower one may exist. Moves between sites are taken to be faster than the step.", "known_errors": ["Against 15 barriers of small molecules on Ru, Rh, Ir and NiAl, derived from measurements (three are those of functionals that match molecular beams, one of them RPBE), the mean absolute error was 0.41 eV (46% of the mean size) in rev-vdW-DF2, 0.50 (55%) in r²SCAN+rVV10, 0.35 (39%) in optB88-vdW and 0.16 (18%) in RPBE. On average rev-vdW-DF2 put the 7 from the gas 0.56 eV (77%) too low, the 5 splittings on the surface 0.29 eV (31%) too low and the 3 recombinations 0.28 eV (22%) too high. In rev-vdW-DF2, 29 differences between them of over 0.2 eV (0.87 on average) were 58% off, and 86% had the right sign. So rev-vdW-DF2 missed our pass mark (0.2 eV and 25%, with differences under 50% off and 85% right in sign). RPBE met it. Trends between faces are barely tested. No measured case had a halogen, a precursor or a large ligand, or was on Mo or a silicide.", "That check is of clean faces. Among spectators only two values were checked, water's binding among O on Ru and CO's barrier to burning among O on Rh (with 0.44 of a layer, against the measured 0.5), and the mean absolute error was 0.18 eV (20% of the mean size) in rev-vdW-DF2, 0.33 (37%) in r²SCAN+rVV10, 0.18 (21%) in optB88-vdW and 0.27 (30%) in RPBE. These are too few for a pass.", "A lower arrangement may exist. A fragment that is no step's reactant has seldom had such a start.", "Of 161 random states and tops on covered faces, a search twice as long from another seed found one lower by over 0.1 eV for 29 (18%), by 1.12 eV at most, and only a higher one for 25. It found one for 1 of the 2 that had none.", "In 14 random cases with no spin in the narrower cells, VASP's r²SCAN+rVV10 gave the saddles' heights over their two ends within 0.008 eV of this program's on average (1.0% of their mean size), and 0.04 eV at worst."], "outcome": "The top is a saddle that was converged on DFT's forces, with a negative curvature along its mode. DFT relaxations from its two sides gave the structures before and after it. Those could stop at 0.05 eV/Å, so either may be a shelf and no true minimum.", "top_above_the_reactants_eV": {"covered": {"rev-vdW-DF2": 1.73, "r²SCAN+rVV10": 1.84, "optB88-vdW": 1.72, "RPBE": 1.74, "range": "0.12 eV, 7% of their mean size (0.12 eV without RPBE)"}, "clean": {"rev-vdW-DF2": 1.12, "r²SCAN+rVV10": 1.03, "optB88-vdW": 1.32, "RPBE": 1.47}}, "top_above_the_products_eV": {"covered": {"rev-vdW-DF2": 1.55, "r²SCAN+rVV10": 1.6, "optB88-vdW": 1.51, "RPBE": 1.4, "range": "0.20 eV, 13% of their mean size (0.09 eV without RPBE)"}, "clean": {"rev-vdW-DF2": 0.8, "r²SCAN+rVV10": 0.79, "optB88-vdW": 0.93, "RPBE": 1.02}}, "reaction_energy_eV": {"covered": {"rev-vdW-DF2": 0.18, "r²SCAN+rVV10": 0.24, "optB88-vdW": 0.22, "RPBE": 0.34, "range": "0.16 eV, 65% of their mean size (0.06 eV without RPBE)", "signs": "agree"}, "clean": {"rev-vdW-DF2": 0.32, "r²SCAN+rVV10": 0.24, "optB88-vdW": 0.4, "RPBE": 0.44}}, "rise_of_the_top_from_the_clean_face_eV": {"rev-vdW-DF2": 0.31, "r²SCAN+rVV10": 0.46, "optB88-vdW": 0.02, "RPBE": -0.09, "range": "0.55 eV, 250% of their mean size (0.44 eV without RPBE)", "signs": "differ, but only by RPBE's"}, "rates": {"about": "By transition-state theory, at kT/h over the highest in free energy of the top and the two sides, with no tunnelling, diffusion or count of equivalent paths. Where two fragments meet, a constant is per site, and is to be multiplied by both coverages. The adsorbate's atoms vibrate harmonically on a rigid slab, with imaginary modes and those under 50 cm⁻¹ raised to that, which understates the entropy of what is loosely bound. They leave out the layer's own vibrations and the entropy of its arrangements.", "°C": [200, 300, 400], "forward": {"rev-vdW-DF2_zero_point_change_to_the_top_eV": -0.19, "rev-vdW-DF2_prefactor_over_the_top_at_300_°C_per_s": "4.6e+13", "log10_rate_constant_per_s": {"rev-vdW-DF2": [-2.8, 0.1, 2.2], "r²SCAN+rVV10": [-4.0, -0.9, 1.4], "optB88-vdW": [-2.8, 0.2, 2.3], "RPBE": [-2.9, 0.1, 2.2], "range": [1.2, 1.1, 0.9], "range_without_RPBE": [1.2, 1.1, 0.9]}}, "backward": {"rev-vdW-DF2_zero_point_change_to_the_top_eV": -0.07, "rev-vdW-DF2_prefactor_over_the_top_at_300_°C_per_s": "5.1e+13", "log10_rate_constant_per_s": {"rev-vdW-DF2": [-2.1, 0.7, 2.7], "r²SCAN+rVV10": [-2.7, 0.2, 2.3], "optB88-vdW": [-1.7, 1.1, 3.0], "RPBE": [-0.6, 2.0, 3.8], "range": [2.1, 1.8, 1.5], "range_without_RPBE": [1.0, 0.9, 0.7]}}}, "in_rev-vdW-DF2": {"apart": {"(Cp)*": "C to 1 Si (×3)", "cyclo[CCHCHCHCH]*": "C to 2 Si; C to 1 Si (×2)", "H*": "H to 1 Si"}, "along_the_path": {"before": {"eV_against_the_top_on_the_structures_mesh": -1.73, "parting_C7–H8_Å": 1.1, "bonded": "C to 1 Si (×3)"}, "top": {"eV_against_the_top_on_the_structures_mesh": 0.0, "parting_C7–H8_Å": 1.56, "bonded": "C to 1 Si (×2); H to 1 Si"}, "after": {"eV_against_the_top_on_the_structures_mesh": -0.9, "parting_C7–H8_Å": 3.03, "bonded": "C to 1 Si (×2); H to 1 Si"}}, "at_the_top": {"bonds_to_the_slab_Å": {"C5–Si(l)": [1.96], "C7–Si(l)": [1.92], "H8–Si(l)": [1.77]}, "own_bonds_Å": {"C1–C3": 1.37, "C3–C5": 1.48, "C5–C7": 1.51, "C1–C9": 1.43, "C7–C9": 1.41}, "bader_charge_e": -1.26, "bader_charges_e": {"C1": -0.02, "C3": -0.04, "C5": -0.58, "C7": -0.68, "C9": -0.04}, "work_function_eV": {"the_layer_alone": 4.58, "with_it": 4.07}, "wavenumbers_cm-1": "1147i 69 112 179 236 275 378 541 633 732 804 819 841 910 924 953 970 994 1029 1043 1088 1157 1205 1334 1359 1484 2884 3092 3107 3125", "structure_Å": "C1 0.00 0.00 5.41; H2 0.65 -0.13 6.27; C3 -0.77 -0.97 4.83; H4 -0.91 -1.99 5.19; C5 -1.53 -0.38 3.70; H6 -2.60 -0.43 3.96; C7 -1.06 1.05 3.61; H8 -2.42 1.73 3.26; C9 -0.16 1.22 4.68; H10 0.43 2.13 4.86; Si(l) -1.73 -1.07 1.88; Si(l) -0.40 1.70 1.93; Si(l) -3.73 2.15 2.15"}}, "doubts": ["Some of these results are doubtful; see the notes after them."], "notes_on_the_results": {"doubts": ["(Cp)* moves distant atoms of the slab or the layer by up to 1.28 Å, so its energy may include a change of the face itself.", "cyclo[CCHCHCHCH]* moves an atom of the slab or the layer by 0.97 Å, so it doesn't simply lie on the face as that was cut.", "H* moves an atom of the slab or the layer by 1.09 Å, so it doesn't simply lie on the face as that was cut.", "The top moves distant atoms of the slab or the layer by up to 1.05 Å, so its energy may include a change of the face itself."]}, "run_times": ["a search for a fragment's layers with the learned potential PET-MAD (120 atoms): 4,148 s on 16 vCPUs (AMD EPYC).", "anneals by molecular dynamics, and relaxations with a learned potential, and not DFT (114 atoms): 152 s on one shared H100.", "relaxations with a learned potential, and not DFT (114 atoms): 2 s on one shared H100.", "rev-vdW-DF2 relaxation of a slab in our DFT code, 5 runs (114 atoms): 94 to 194 s each on 16 vCPUs (AMD EPYC, Intel Xeon).", "rev-vdW-DF2 single point on a slab in our DFT code, with a search for lower electronic states, 4 runs (114 to 124 atoms): 37 to 1,071 s each on 16 vCPUs (AMD EPYC, Intel Xeon).", "a search for a fragment's poses with the learned potential PET-MAD (124 atoms): 1,240 s on 16 vCPUs (AMD EPYC).", "a search for a step's saddles with the learned potential PET-MAD (124 atoms): 1,208 s on 16 vCPUs (Intel Xeon).", "rev-vdW-DF2 search for a saddle and its ends in our DFT code, with the learned potential PET-MAD choosing the steps (124 atoms): 1,194 s on 16 vCPUs (AMD EPYC).", "r²SCAN+rVV10 single point on a slab in our DFT code, with a search for lower electronic states, 2 runs (114 to 124 atoms): 341 to 432 s each on 16 vCPUs (Intel Xeon).", "optB88-vdW single point on a slab in our DFT code, with a search for lower electronic states, 2 runs (114 to 124 atoms): 97 to 168 s each on 16 vCPUs (AMD EPYC, Intel Xeon).", "RPBE single point on a slab in our DFT code, with a search for lower electronic states, 2 runs (114 to 124 atoms): 49 to 87 s each on 16 vCPUs (AMD EPYC, Intel Xeon).", "rev-vdW-DF2 force constants of an adsorbate by finite differences in our DFT code, 2 runs (124 atoms): 766 to 831 s each on 16 vCPUs (AMD EPYC)."]}